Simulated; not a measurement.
{"material": "amorphous In₂O₃", "defect": "Al in place of In", "method": "These results are calculated by density functional theory, in the hybrid HSE06 unless a key names another functional. The film is modelled by 6 periodic cells, with no surface, which were chosen from 8 for a low energy and a wide gap. First the learned potential PET-MAD-S 1.6 quenched them from the melt at about 60 K/ps, with springs to keep hot anions from pairing. r²SCAN then aged each by keeping whichever of over 100 local disturbances lowered it, and r²SCAN+rVV10 relaxed it to zero stress. Plain r²SCAN then relaxed its atoms once more. Each site is a random In atom of a cell. The film only relaxes about the defect, and isn't melted or annealed with it, so an impurity that was there during growth may be bonded otherwise. Our plane-wave PAW DFT code relaxed each charge at fixed volume and spin, first in r²SCAN (500 eV) from distorted starts and from the neighbouring charges' structures, and then in HSE06 (450 eV) from the best of those, at the k-point (¼, ¼, ¼), with Γ too for the band edges. Spin–orbit coupling and zero-point motion are left out. Charged cells have Kumagai and Oba's correction, and vertical levels that of Gake et al., both in our own code, with the film's dielectric constants from perturbation theory in r²SCAN, at Γ in one to three of its cells.", "known_error": "In our tests, mostly on vacancies, H and main-group guests in oxides and nitrides, a site's thermodynamic level in HSE06 moved by 0.05 eV in VASP at the same structures (root mean square), by 0.2 in a cell four times as large, and by 0.2 with 60% more starts, which moved a mean of six sites by 0.1. Most hardly moved, and a few by 1 eV or more. Those starts moved HSE06's vertical levels by 0.4 eV, and formation energies in both HSE06 and r²SCAN by 0.2, apart from two sites in Si₃N₄. Where we compared them, HSE06's gaps of such cells lay from about 1.5 eV under measured ones (SiO₂ and AlN) to about 1 over (Nb₂O₅), so whether a level near an edge is in a real film's gap isn't settled.", "check_against_measurements": "In HSE06, eleven vertical levels in amorphous oxides were 0.9 eV from measured absorption, photoemission and detrapping energies (root mean square), which misses our bar of 0.6, though an absorption also has the attraction that these leave out. The error in a change was 1.2 eV, against 2.1 for predicting none. HSE06's thermodynamic levels in two silicate glasses failed against redox potentials in melts: under 80% of pairs were in order, and changes were worse than predicting none. A melt compensates each charge and these cells don't, and the errors follow the defect's charge, by about 1 eV for each unit.", "definitions": "A level is the Fermi level at which two relaxed charges are equal in energy, whatever barrier lies between them. A vertical level keeps the atoms of its first charge, and has no attraction between electron and hole. Each method's edges are its own highest filled and lowest empty levels of the same cell with nothing added. They can be tail states, and they and the film's own traps can lie on the miscoordinated atoms that a fast quench leaves. U is the level at which a charge gains an electron less that at which it loses one. It is given only at sites where every carrier is on or beside the defect, and the spin on the Al changes in both steps with no bond between anions made or broken, so its mean needn't be the difference of the mean levels. A carrier counts as spread if under about half of it lies in a sphere of 15 atoms' volume. So small a cell can't hold a shallow, hydrogen-like state. A state with no unpaired electron is spin-restricted. Each method has its own state of each charge, which is the lowest that it found, except that one with a spread carrier has to be 0.7 eV lower to count, and one with a carrier trapped elsewhere 0.5 eV. Charges that weren't tried can be lower, as the film itself can trap further carriers. A bond is any contact within 0.45 Å of the covalent radii's sum that no third atom bridges at over 80°. Formation energies have the Fermi level at the method's own valence edge, and exchange atoms with fcc Al and tetragonal In. They leave out what the glass itself gained, where undoing the defect shows a gain. If the Al held all the change, its formal valence would be the charge plus 3. An atom's spin or share is that in its Voronoi cell.", "charges_tried": ["+1", "0", "−1"], "site": "1 of 6", "place_angstrom": [2.38, 7.63, 2.38], "bonds_of_the_In_that_was_there_in_r2scan": "O at 2.06, O at 2.10, O at 2.20, O at 2.28, O at 2.30, O at 2.31 Å", "the_host_cells_atoms_by_number_of_bonds_in_r2scan": {"In": {"5": 13, "6": 28, "7": 1}, "O": {"3": 12, "4": 51}}, "structure_before_relaxing_made_from_the_r2scan_host": {"lattice_angstrom": [[11.032, 0.12, -0.12], [0.121, 11.403, -0.137], [-0.122, -0.139, 10.785]], "positions_angstrom": {"In1": [1.84, 6.7, 9.29], "In2": [9.65, 4.87, 6.31], "In3": [7.88, 2.33, 7.94], "In4": [6.54, 10.0, 7.52], "In5": [6.27, 4.1, 5.9], "In6": [9.14, 10.82, 5.7], "In7": [10.49, 5.0, 2.98], "In8": [1.48, 9.78, 8.03], "In9": [4.71, 3.44, 9.56], "In10": [9.07, 2.32, 4.21], "In11": [7.63, 8.54, 10.56], "In12": [1.3, 7.07, 5.53], "In13": [3.9, 9.38, 10.35], "In14": [7.4, 5.58, 8.67], "In15": [5.98, 8.79, 2.44], "In16": [9.4, 11.39, 9.0], "In17": [10.43, 6.89, 0.0], "In18": [6.09, 0.4, -0.04], "In19": [8.51, 10.86, 2.52], "In20": [4.2, 5.75, 4.13], "In21": [5.63, 0.68, 4.68], "In22": [3.38, 11.33, 2.55], "In23": [8.11, 2.72, 0.98], "In24": [0.84, 10.87, 4.02], "In25": [10.73, 3.53, 9.24], "In26": [0.56, 1.65, 6.93], "In27": [2.47, 4.25, 6.71], "In28": [9.64, 7.98, 3.02], "In29": [0.61, 9.61, 0.47], "In30": [5.18, 3.11, 2.17], "In31": [4.46, 6.92, 7.6], "In32": [0.08, 1.75, 1.26], "In33": [7.37, 5.61, 2.56], "In34": [3.83, 9.44, 5.34], "In35": [2.07, 2.82, 3.87], "In36": [2.73, 0.99, 10.05], "In37": [7.23, 7.51, 5.22], "In38": [3.84, 1.33, 7.13], "In39": [9.63, 8.28, 7.76], "In40": [2.28, 4.39, 0.65], "In41": [5.04, 6.34, 0.45], "O42": [11.32, 8.32, 9.04], "O43": [1.25, 2.34, 10.48], "O44": [8.19, 3.18, 5.94], "O45": [7.68, 1.35, 9.94], "O46": [2.03, 0.44, 7.96], "O47": [2.35, 4.81, 4.66], "O48": [10.49, 6.82, 6.45], "O49": [4.59, 5.3, 6.25], "O50": [3.22, 8.25, 8.75], "O51": [1.77, 9.74, 2.3], "O52": [2.76, 11.08, 4.61], "O53": [3.21, 3.07, 8.21], "O54": [5.43, 2.2, 6.05], "O55": [7.74, 0.29, 7.35], "O56": [4.25, 8.27, 1.21], "O57": [9.4, 1.28, 2.34], "O58": [3.17, 7.62, 4.33], "O59": [4.07, -0.02, 0.77], "O60": [2.27, 2.23, 5.83], "O61": [5.77, 9.8, 9.49], "O62": [5.76, 6.7, 9.25], "O63": [0.51, 6.91, 3.53], "O64": [2.31, 6.27, 7.27], "O65": [6.32, 3.76, 8.32], "O66": [4.71, 1.2, 9.24], "O67": [3.56, 5.47, -0.8], "O68": [9.75, 8.83, 0.98], "O69": [7.11, 10.25, 1.09], "O70": [8.75, 7.01, 9.4], "O71": [9.45, 6.16, 1.63], "O72": [8.15, 9.0, 6.35], "O73": [1.39, 7.55, 0.58], "O74": [6.29, 4.51, 0.84], "O75": [9.89, 3.36, 0.29], "O76": [3.86, 2.96, 0.55], "O77": [7.71, 0.51, 4.41], "O78": [5.44, 8.33, 6.4], "O79": [8.49, 3.82, 2.78], "O80": [10.48, 10.32, 7.35], "O81": [6.51, 1.6, 1.68], "O82": [0.45, 3.77, 7.38], "O83": [7.8, 9.0, 3.48], "O84": [1.85, 9.01, 6.16], "O85": [5.81, 4.33, 3.77], "O86": [10.61, 3.81, 4.65], "O87": [10.48, 0.92, 5.24], "O88": [7.49, 5.86, 6.55], "O89": [0.61, 5.17, 10.15], "O90": [10.02, 1.73, 8.23], "O91": [4.06, 1.83, 3.42], "O92": [5.01, 10.98, 6.34], "O93": [8.71, 6.36, 4.12], "O94": [8.34, 9.6, 8.96], "O95": [6.86, 7.3, 1.11], "O96": [2.03, 10.34, 10.03], "O97": [5.9, 6.99, 3.65], "O98": [10.11, 9.96, 3.85], "O99": [1.35, 1.07, 2.79], "O100": [1.04, 3.75, 2.24], "O101": [5.05, 10.3, 3.54], "O102": [3.52, 5.69, 2.01], "O103": [8.98, 4.29, 8.34], "O104": [10.66, 11.5, -0.05], "Al105": [2.38, 7.63, 2.38]}}, "gap_in_hse06_ev": 2.2, "gap_in_r2scan_ev": 1.18, "levels": [{"charges": "+1/0", "above_valence_edge_in_hse06_ev": 0.29, "below_conduction_edge_in_hse06_ev": 1.9, "above_valence_edge_in_r2scan_ev": -0.3, "notes_on_hse06": ["Here the spin changes on the atoms beside the Al, and hardly on the Al itself."]}, {"charges": "0/−1", "above_valence_edge_in_hse06_ev": null, "below_conduction_edge_in_hse06_ev": null, "notes_on_hse06": ["Here there is no value, as a carrier is spread over the cell at charge −1."]}], "vertical_levels": [{"from_charge": "+1", "to_charge": "0", "above_valence_edge_in_hse06_ev": 2.05, "below_conduction_edge_in_hse06_ev": 0.15}], "states_in_hse06": [{"charge": "+1", "unpaired_electrons": 1, "carriers": "on or beside the defect", "lowest_of_the_charges_tried_at_fermi_levels": "below 0.29 eV", "formation_energy_in_r2scan_ev": -2.72, "correction_included_in_hse06_ev": -0.07, "bonds_of_the_added_Al": "O at 1.76, O at 1.79, O at 1.79, O at 1.82 Å", "atoms_with_most_spin": [{"atom": "O73", "spin": 0.71, "from_the_added_atom_angstrom": 1.8, "bonds": "Al at 1.82, In at 2.50 Å"}, {"atom": "O56", "spin": 0.24, "from_the_added_atom_angstrom": 2.7, "bonds": "In at 2.06, In at 2.20, In at 2.21 Å"}], "other_minima": [{"uncorrected_energy_over_this_in_hse06_ev": 0.09, "unpaired_electrons": 1}], "unpaired_electrons_tried_in_either_method": [1], "starts": {"HSE06": 4, "r²SCAN": 22}, "largest_force_ev_per_angstrom": 0.022, "relaxed_positions_of_atoms_that_moved_over_0.15_angstrom": {"In7": [10.33, 4.57, 2.55], "In9": [4.85, 3.3, 9.56], "In11": [7.22, 8.41, 10.32], "In17": [10.27, 6.93, 0.01], "In23": [7.98, 2.76, 0.88], "In33": [7.39, 5.68, 2.76], "O42": [11.28, 8.13, 9.4], "O47": [2.3, 5.0, 4.74], "O58": [3.28, 7.78, 3.95], "O63": [0.69, 7.36, 3.59], "O65": [6.34, 3.71, 8.18], "O68": [10.07, 8.72, 1.14], "O73": [2.07, 7.46, 0.98], "O74": [6.29, 4.26, 0.4], "O75": [9.91, 3.42, 0.47], "O76": [3.82, 2.78, 0.44], "O79": [8.33, 3.78, 2.72], "O80": [10.57, 10.18, 7.43], "O84": [2.07, 8.84, 6.21], "O86": [10.56, 3.8, 4.47], "O89": [0.58, 5.24, 10.34], "O100": [1.19, 3.79, 2.23], "O102": [3.94, 5.12, 2.0], "Al105": [2.07, 8.06, 2.7]}}, {"charge": "0", "unpaired_electrons": 0, "lowest_of_the_charges_tried_at_fermi_levels": "above 0.29 eV", "formation_energy_in_r2scan_ev": -3.02, "bonds_of_the_added_Al": "O at 1.79, O at 1.80, O at 1.80, O at 1.81 Å", "other_minima": [{"uncorrected_energy_over_this_in_hse06_ev": 0.12, "unpaired_electrons": 0}], "unpaired_electrons_tried_in_either_method": [0], "starts": {"HSE06": 3, "r²SCAN": 10}, "largest_force_ev_per_angstrom": 0.011, "relaxed_positions_of_atoms_that_moved_over_0.15_angstrom": {"In7": [10.34, 4.58, 2.58], "In11": [7.73, 8.48, 10.67], "In20": [4.14, 5.84, 4.02], "In23": [7.98, 2.8, 0.86], "In24": [0.76, 10.99, 3.96], "In30": [5.09, 3.22, 2.11], "In33": [7.35, 5.68, 2.77], "O42": [11.33, 8.21, 9.25], "O47": [2.27, 5.0, 4.73], "O56": [4.38, 8.2, 1.13], "O58": [3.18, 7.77, 3.88], "O63": [0.59, 7.41, 3.65], "O71": [9.55, 6.21, 1.75], "O73": [1.48, 7.52, 0.96], "O74": [6.3, 4.28, 0.41], "O75": [9.92, 3.42, 0.47], "O76": [3.81, 2.81, 0.44], "O79": [8.33, 3.8, 2.72], "O84": [2.06, 8.85, 6.23], "O86": [10.53, 3.81, 4.49], "O95": [6.92, 7.15, 1.18], "O100": [1.19, 3.8, 2.23], "O102": [3.94, 5.16, 1.98], "Al105": [1.93, 8.02, 2.63]}}, {"charge": "−1", "unpaired_electrons": 1, "carriers": "some spread over the cell", "bonds_of_the_added_Al": "O at 1.79, O at 1.80, O at 1.80, O at 1.81 Å", "atoms_with_most_spin": [{"atom": "In21", "spin": 0.02, "from_the_added_atom_angstrom": 5.9, "bonds": "O at 2.04, O at 2.09, O at 2.15, O at 2.23, O at 2.34 Å"}], "other_minima": [{"uncorrected_energy_over_this_in_hse06_ev": 0.13, "unpaired_electrons": 1}], "unpaired_electrons_tried_in_either_method": [1], "starts": {"HSE06": 3, "r²SCAN": 16}, "largest_force_ev_per_angstrom": 0.006, "relaxed_positions_of_atoms_that_moved_over_0.15_angstrom": {"In7": [10.34, 4.58, 2.58], "In20": [4.14, 5.84, 4.02], "In23": [7.98, 2.81, 0.86], "In24": [0.76, 10.99, 3.96], "In33": [7.35, 5.68, 2.76], "O42": [11.33, 8.22, 9.24], "O47": [2.27, 5.0, 4.73], "O56": [4.37, 8.19, 1.13], "O58": [3.18, 7.77, 3.88], "O63": [0.59, 7.4, 3.63], "O71": [9.54, 6.21, 1.74], "O73": [1.48, 7.51, 0.95], "O74": [6.3, 4.28, 0.41], "O75": [9.92, 3.43, 0.46], "O76": [3.81, 2.81, 0.44], "O79": [8.34, 3.8, 2.72], "O84": [2.06, 8.85, 6.22], "O86": [10.54, 3.81, 4.49], "O95": [6.92, 7.16, 1.18], "O100": [1.19, 3.8, 2.22], "O102": [3.94, 5.16, 1.98], "Al105": [1.94, 8.02, 2.62]}}]}